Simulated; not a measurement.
{"formula": "YZn3P3", "space_group": "P6_3/mmc", "property": "large polarons", "method": {"name": "r²SCAN, by Fröhlich's model and Feynman's solution of it, from the band masses, the Born charges and the vibrations at Γ", "program": "dft", "known_error": "In our tests on six simple semiconductors and halides, the electrons' coupling lay within 20% of the value that follows from measurements in five (listed by Devreese, arXiv:cond-mat/0004497) and was half of it in CuCl (whose measured phonon we took from memory), and holes, edges of d or f bands and compounds of Pb, Bi or Po weren't tested."}, "notes": ["Masses are in electron masses, at the polar phonons' energy from each band edge, and α is the Fröhlich coupling. The model leaves out short-range forces, which can trap a carrier whatever its α."], "caution": "Some of these results are doubtful; see the notes after them.", "structure": {"cell": {"a": 3.972, "c": 19.798}, "sites": [["Y", "2a", 0, 0, 0], ["Zn", "2c", "1/3", "2/3", 0.25], ["Zn", "4f", "1/3", "2/3", 0.629], ["P", "2d", "1/3", "2/3", 0.75], ["P", "4f", "1/3", "2/3", 0.0848]], "relaxed_in": "r²SCAN", "starting_structure": "a calculated one from the Materials Project"}, "values": {"electron_frohlich_coupling": null, "electron_polaron_binding_meV": null, "electron_polaron_mass_m_e": null, "hole_frohlich_coupling": null, "hole_polaron_binding_meV": null, "hole_polaron_mass_m_e": null, "mean_longitudinal_polar_phonon_meV": null}, "ground_state": {"method": "r²SCAN", "program": "dft", "energy_above_hull_meV_per_atom": 0, "magnetic_order": "none"}, "notes_on_the_results": {"notes": ["A vibration at Γ is too near zero to tell whether the crystal would distort. It lies at 14i cm⁻¹, and its kinetic energy is 63% Zn and 31% P.", "ε∞ is 11.76. What follows is for the undistorted crystal, and leaves out any vibration that stays imaginary with the long wave's own field. By the others, 1/ε∞ − 1/ε₀, as a mean over directions, is 0.0464. The longitudinal polar modes that screen most lie between 6 and 46 meV. One mean stands for them only roughly. Of all this, only ε∞ counts as a value.", "Electrons, at M: the conductivity mass is 0.51, and α uses ⟨√m⟩² = 0.64. Summed over the polar modes, α is 0.92, and with a mean phonon of 26 meV the length √(ħ/2mω) is 15.1 Å. The polaron is bound by 24.3 meV, and its mass is 0.64. With the band's anisotropy, the coupling is taken to add to the polaron's mass as α = 1.25 would in a round band. By direction and band, the masses run from about 0.23 to 1.7 or more, so one mass stands for them only roughly. None of these numbers for the electrons counts as a value, since the crystal may distort.", "Holes, at Γ: the conductivity mass is 0.44, and α uses ⟨√m⟩² = 0.39, over 2 bands. Summed over the polar modes, α is 0.73, and with a mean phonon of 26 meV the length √(ħ/2mω) is 19.4 Å. The polaron is bound by 19.0 meV, and its mass is 0.50. By direction and band, the masses run from about 0.13 to 0.72 or more, so one mass stands for them only roughly. None of these numbers for the holes counts as a value, since the crystal may distort.", "With so narrow a calculated gap, ε∞ and a light band's mass can be far off, and the polarons' values with them.", "The remaining notes are on the crystal's structure and ground state.", "In r²SCAN, a gap as narrow as this crystal's is often half the real one, or less."]}, "run_times": {"this_property": ["r²SCAN DFPT Γ-point phonons, permittivity and Born charges with their ground state (14 atoms, 128 k-points, 432-point k-mesh for the density and further k-points of its own for the field's response): 83 s on 16 vCPUs (AMD EPYC).", "r²SCAN DFPT Γ-point phonons with their ground state (14 atoms, 441 k-points): 86 s on 16 vCPUs (AMD EPYC).", "r²SCAN single point with band energies (14 atoms, 128 k-points, bands at 49 k-points): 8 s on 16 vCPUs (AMD EPYC).", "r²SCAN single point with band energies (14 atoms, 128 k-points, bands at 42 k-points): 17 s on 4 vCPUs (AMD EPYC).", "Together these used 48 vCPU-minutes."]}}